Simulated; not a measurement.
{"formula": "TlFeS2", "space_group": "C2/m", "property": "lattice thermal conductivity", "of": {"temperature_K": 600}, "method": {"name": "the phonons' Boltzmann equation by relaxation times, with three-phonon and isotope scattering but none by spins, and wave-like tunnelling between branches, on forces from r²SCAN", "program": "The DFT code and phono3py 4.13, with our own scripts for the force constants", "known_error": "In our tests near 300 K, some in PBEsol, crystals that were too anharmonic for this method or had imaginary modes came out at 0.3 to 4 times the measured value."}, "notes": ["The forces are those of the antiferromagnetic state that was calculated, at 0 K. Heat that the spins carry is left out, and so is their scattering of phonons. That scattering would lower the lattice's part, above all where the spins are disordered. In our test at 300 K, MnF₂, MnO and MnTe, and NiO and Fe₂O₃ with a U, came out at 0.7 to 1.4 times their measured conductivities, but Cr₂O₃ at 3.4 times.", "Wavevectors q are in the reciprocal axes of the conventional cell.", "The vibrations are calculated without spin–orbit coupling, which can shift them with such heavy atoms.", "The remaining notes are on the crystal's structure and ground state.", "r²SCAN can choose the wrong magnetic order, or give one to a crystal that really has none."], "caution": "Some of these results are doubtful; see the notes after them.", "structure": {"cell": {"a": 11.929, "b": 5.364, "c": 6.953, "beta": 118.03}, "sites": [["Tl", "4i", 0.1777, 0, 0.6458], ["Fe", "4g", 0, 0.2498, 0], ["S", "4i", 0.166, 0, 0.0832], ["S", "4i", 0.4619, 0, 0.7215]], "relaxed_in": "r²SCAN", "starting_structure": "a measured one from the Crystallography Open Database"}, "values": {"conductivity_W_per_m_K": null}, "ground_state": {"method": "r²SCAN", "program": "dft", "energy_above_hull_meV_per_atom": 0, "magnetic_order": "antiferromagnetic"}, "notes_on_the_results": {"notes": ["The conductivity isn't settled, since the fitted force constants give imaginary phonons, among them a long sound wave of 1i cm⁻¹ at q = (0, 1/13, 0) (in the Brillouin zone of C2/m), with 65% of its kinetic energy on Tl, 19% on S and 16% on Fe, which may be the fit's error or a real instability.", "With the imaginary modes simply left out, phono3py gives 0.69 W/(m K) at 600 K, as a mean over directions, with principal values from 0.20 to 1.7. That is by relaxation times and tunnelling, and without four-phonon scattering. It may be far off, and counts as no value. In our test in DFT, five real crystals with modes of up to 110i cm⁻¹ came out at 0.3 to 1.9 times their measured conductivities.", "In its harmonic spectrum, by frozen waves, a mode at Γ or on the zone's boundary is too soft, beside the calculation's noise, to be sure of its frequency or that it's real.", "The remaining notes are on the crystal's structure and ground state.", "Without a U, the gap in r²SCAN of a compound with moments on an open d shell can be several times too narrow."]}, "run_times": {"this_property": ["Drawing of randomly displaced supercells: 1 s on 4 vCPUs (AMD EPYC).", "r²SCAN single point, 90 runs (spin-polarised): from 10 s (48 atoms, 6 k-points) to 75 s (64 atoms, 2×2×2 k-mesh) on 16 vCPUs, summing to 54 min.", "PBEsol+U single point (16 atoms, 30 k-points, spin-polarised): 15 s on 4 vCPUs (AMD EPYC).", "PBEsol+U relaxation, 2 runs (16 atoms, spin-polarised): 10 s (120 k-points, 2 steps) and 13 s (30 k-points, 8 steps) on 16 vCPUs (AMD EPYC).", "PBEsol+U single point with band energies, 3 runs (16 atoms, 120 k-points, spin-polarised): from 10 s (bands at 10 k-points) to 23 s (bands at 65 k-points) on 16 vCPUs (AMD EPYC), summing to 48 s.", "PBEsol+U DFPT permittivity and Born charges with their ground state (16 atoms, 72 k-points, further k-points of its own for the field's response, spin-polarised): 85 s on 16 vCPUs (AMD EPYC).", "phono3py, harmonic phonons, after a fit of force constants to given forces (8 atoms, 1,430 q-points): 46 s on 16 vCPUs (AMD EPYC).", "phono3py, phonon Boltzmann transport by relaxation times with three-phonon scattering, after a fit of force constants to given forces (8 atoms, 1,430 q-points): 5.0 min on 16 vCPUs (AMD EPYC).", "Together these used 17 vCPU-hours."]}}